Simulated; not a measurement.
{"formula": "Ba2BiCoO6", "space_group": "I4/mmm", "property": "surface energy and work function", "of": {"face": "(1 0 1)", "termination": "half a plane of Co, with O at 1.09 Å beneath it as cut"}, "method": {"name": "r²SCAN on a slab", "program": "dft", "known_error": "In our r²SCAN tests on four faces of Fe and Ni, work functions were 0.25 to 1.0 eV too low, and Fe's mean surface energy matched measurement; other magnets' are untested."}, "notes": ["The slab was started in the crystal's magnetic order, and no other was tried at the face.", "The surface stress is rough: in our test on one face of a metal, it went from 0.8 to 1.9 N/m with the mesh and the thickness.", "The moments are sizes, for each element's outermost atoms, however deep those lie. Each is within a sphere whose radius is about 0.4 of its atom's shortest bond, so a change in that bond at the face changes the value by that alone.", "The cut leaves half of one plane on each side, and a face that ends in a whole plane can have very different values.", "The cut breaks 20.2 Ba–O (2.90 to 2.97 Å) and 10.1 Co–O (1.84 to 2.11 Å) bonds per nm², for the two new faces together.", "The slab's atoms weren't shaken in DFT, so any distortion that orders the orbitals at the face may have been missed. In our tests with a U on six faces whose ions have a choice of orbitals, shaking lowered two surface energies, by 12 and 23%.", "The slab is bare and stoichiometric. A learned potential (PET-OMat) chose its cut and starting positions, from which r²SCAN relaxed it, with its middle held. A reconstruction may have been missed, and no other thickness was tried.", "The values leave out spin–orbit coupling.", "The remaining notes are on the crystal's structure and ground state.", "The ground state's two gaps alone don't show whether spin–orbit coupling has inverted the bands.", "Without a U, r²SCAN can turn an insulating oxide or halide with moments into a metal.", "r²SCAN can give a metal moments that are too large, or that the real one lacks, and can choose the wrong order."], "caution": "Some of these results are doubtful; see the notes after them.", "values": {"surface_energy_J_per_m2": 0.92, "work_function_eV": null, "tensile_surface_stress_averaged_over_directions_N_per_m": -1.3, "outer_atoms_move_out_from_slab_middle_A": {"Co": -0.64}, "moment_within_spheres_of_topmost_atoms_μB": {"Co": 2.55}, "their_moment_within_spheres_in_the_crystal_μB": {"Co": 2.7}}, "structure": {"cell": {"a": 5.927, "c": 8.054}, "sites": [["Ba", "4d", 0, 0.5, 0.25], ["Bi", "2a", 0, 0, 0], ["Co", "2b", 0, 0, 0.5], ["O", "4e", 0, 0, 0.2712], ["O", "8h", 0.2495, 0.2495, 0]], "relaxed_in": "r²SCAN", "starting_structure": "a calculated one from the Alexandria database", "slab": {"atoms": 60, "thickness_A": 14.3, "surface_cell": {"a": 5.82, "b": 10.18, "gamma": 91.4}}}, "ground_state": {"method": "r²SCAN", "program": "dft", "energy_above_hull_meV_per_atom": 70, "magnetic_order": "antiferromagnetic"}, "notes_on_the_results": {"notes": ["The crystal has next to no gap, but the slab has one of 0.52 eV, and its Fermi level is taken at the middle of that. So its levels are unreliable, and aren't given as values.", "In r²SCAN+U (U = 2.3 eV on Co) the crystal has a gap of 0.49 eV. Here it's relaxed and cut without the U, which our slabs keep only for closed shells, or for magnets with a clear gap. The slab's d or f electrons may still have settled in other orbitals than the crystal's, which isn't checked directly.", "Another cut of this face gives 0.82 J/m².", "The remaining notes are on the crystal's structure and ground state.", "The crystal's relaxation began in space group I4/m with 10 atoms in the primitive cell, and ended within 0.03 Å of the higher symmetry of space group I4/mmm.", "In its magnetic order, a distortion strains the crystal by up to 0.3%, which is averaged out in the structure that is given."]}, "run_times": {"this_property": ["The learned potential PET-OMat, first guess at the structure, which DFT may not use (20 atoms): 10 s on 4 vCPUs (Intel Xeon).", "The learned potential PET-OMat, screening and relaxations of candidate slabs, 5 runs: from 42 s (at most 96 atoms, 1 face) to 5.0 min (at most 200 atoms, 5 faces) on 16 vCPUs, summing to 11 min.", "r²SCAN relaxation in a fixed cell, 4 runs (spin-polarised, cell with vacuum): from 2.0 min (40 atoms, 49 k-points, 8 steps) to 7.6 min (60 atoms, 28 k-points, 9 steps) on 16 vCPUs (AMD EPYC), summing to 19 min.", "r²SCAN single point, 7 runs (spin-polarised): from 94 s (20 atoms, 833 k-points) to 6.1 min (60 atoms, 60 k-points, cell with vacuum) on 16 vCPUs, summing to 24 min.", "r²SCAN single point with band energies, 4 runs (spin-polarised, cell with vacuum): from 2.5 min (40 atoms, 100 k-points, bands at 24 k-points) to 5.8 min (60 atoms, 60 k-points, bands at 22 k-points) on 16 vCPUs (AMD EPYC), summing to 18 min.", "Together these used 19 vCPU-hours.", "These runs were for 4 cuts of its faces together."]}}